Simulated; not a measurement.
{"step": "the N vacancy + H₂ → 2 H on its cations, in a cell of charge +1", "site": "a vacancy of N", "place": "4.0 Å into the Al₀.₂₅Ga₀.₇₅N from interface 1, the Ga face, (0001), of Al₀.₂₅Ga₀.₇₅N under Al₂O₃", "stack": "Al₂O₃ on Al₀.₂₅Ga₀.₇₅N(0001)", "series": ["the reactions of one N vacancy (at N92, a vacancy of N) in a stack of Al₂O₃ on Al₀.₂₅Ga₀.₇₅N(0001), by the reagent", "the step the N vacancy + H₂ → 2 H on its cations, in a cell of charge +1, at the N vacancy of Al₀.₂₅Ga₀.₇₅N in a stack of Al₂O₃ on Al₀.₂₅Ga₀.₇₅N(0001), by its depth at interface 1, the Ga face, (0001), of Al₀.₂₅Ga₀.₇₅N under Al₂O₃"], "model": "The clean cell has 285 atoms and is 11.5 × 11.5 Å in the plane. It repeats 13 Å of Al₀.₂₅Ga₀.₇₅N and 11 Å of amorphous Al₂O₃, with no vacuum. The cell is a periodic stack of 13 Å of Al₀.₂₅Ga₀.₇₅N(0001), at GaN's r²SCAN lattice in the plane, and 11 Å of amorphous Al₂O₃, of about 3.2 g/cm³. The alloy's Al atoms lie at random, while its band edges are those of an ordered crystal. The channel's two faces have 12 N–Al, 10 Ga–O, 4 Al–O, 3 N–H and 1 Ga–H bonds. The film has just enough oxygen to close every shell. The learned potentials NEP89 and PET-MAD melted the film and cooled it over about 110 ps, with restraints that kept the faces' chosen bonds, the layers and a small dipole, and hindered its crystallising. It was chosen from several such quenches for a clean gap and a weak field in the channel, in r²SCAN, as Al₂O₃ on GaN(0001), whose elements were then changed. r²SCAN made and undid 24 defects in it, to let it settle, and relaxed its atoms and its period. A real interface has many local structures, and this is only one model. The disorder of so small a cell leaves a built-in field of about 0.6 V/nm in the film, in HSE06, which shifts its levels with depth. The Al₂O₃ has partly ordered, following the crystal, with its O in five planes, so it is no true glass, though its band edges are taken as the glass's.", "method": "Plane-wave PAW DFT in our DFT code, with waves that fade out about a cutoff of 510 eV and end at 561, the one k-point (¼, ¼, ¼) and 0.01 eV of Gaussian smearing. A model of springs sketched routes for this step, with its possible partners and the sides from which they meet. A learned potential followed those, and proposed 4 routes. The meta-GGA r²SCAN took a single point at each one's top, and relaxed the ends of each, with all atoms free in a fixed lattice. It ran a climbing-image nudged elastic band of five inner images on 1 of them. The screened hybrid HSE06 then relaxed that route's ends and band again. The values in the double range-separated hybrid HISS are single points on HSE06's structures. A charge's periodic images are removed by this study's own solution of Komsa and Pasquarello's model for layered dielectrics. A band edge is the bulk's in the same functional, lined up by the potential in its layer. Every functional's start, top and end were solved with a search for lower electronic states. This is one step at one site of one model, and another mechanism can be lower. The energies have no vibrations, tunnelling or temperature.", "known_errors": "Against 10 measured activation energies of H₂'s reaction with dangling bonds and of the H's loss, with zero-point terms, HSE06 was 0.35 eV off on average (16% of their size). That missed our marks, but beat predicting no change between like cases. The others' mean misses were: HISS 0.36 eV (17%), r²SCAN 0.39 eV (18%). At the Si and Ge of a channel, its barriers counted from H₂ in the gas were on average 0.33 eV too low (21%), and its energies to free an H atom 0.48 eV too high (18%). Some of the measured barriers count from H₂ dissolved in the oxide, which could move that first error by 0.1 eV (6%) either way. Those are all in Si, SiGe, SiC or SiO₂, and no other material's, passivant's or step's energy was checked. In 162 cases drawn at random, a wider search from another seed found a top over 0.1 eV lower in r²SCAN for 11, by up to 1.05 eV (65% of its barrier). In 124 cases, VASP's r²SCAN barrier on the same structures differed by 0.01 eV on average (0.9%).", "notes": ["In HSE06 and r²SCAN the start's H₂ is stretched, so it is bound to the site and not free.", "In HSE06 the start lies under 0.03 eV below the top, and so is hardly a minimum.", "In r²SCAN the start reacted as it relaxed, so it was relaxed again with Al108–H286, Al106–H286 and Ga107–H286 held apart, at about a learned potential's distance. It is no minimum, and energies that count from it depend on that distance.", "In r²SCAN the program warned that the band's barrier is doubtful.", "In r²SCAN no point of the path is higher than its start, which stands for the top."], "conventions": "The reaction energy is the end's less the start's. Each is this route's own local minimum, with the reactants or the products side by side, and their lowest form can lie well under it. Atoms keep their numbers in the clean stack, but for added ones and the site's own H, which follow those, and z runs across the layers. Each near atom is given in one periodic image, so a bond may cross the cell's edge. An IAO charge is an atom's charge in our DFT code's intrinsic atomic orbitals. This thin cell's gap is wider than the bulk's, so it can hold a carrier on atoms that it would leave in a thick layer.", "bonds_in_HSE06": {"broken": ["H286–H287"], "formed": ["Ga77–H287", "Ga107–H287"]}, "barrier_eV": {"HSE06": 0.0, "HISS": 0.01, "r²SCAN": 0.0}, "reverse_barrier_eV": {"HSE06": 1.82, "HISS": 2.04, "r²SCAN": 1.85}, "reaction_energy_eV": {"HSE06": -1.82, "HISS": -2.03, "r²SCAN": -1.85}, "agreement_of_the_functionals": {"spread_of_the_barrier": "0.01 eV, where HSE06's barrier is 0.00 eV", "all_give_the_reaction_energy_one_sign": true}, "paths": {"HSE06": {"distance_along_it_angstrom": [0.0, 0.22, 0.57, 1.03, 1.31, 1.66, 1.99], "uncorrected_energy_eV": [0.0, 0.0, -0.18, -1.08, -1.51, -1.75, -1.81], "lengths_angstrom": {"Ga77–H287": [2.52, 2.4, 2.22, 2.01, 1.89, 1.78, 1.74], "Al106–H286": [1.84, 1.8, 1.73, 1.69, 1.68, 1.69, 1.7], "Ga107–H286": [3.11, 3.03, 3.03, 3.09, 3.11, 2.99, 2.85], "Ga107–H287": [2.4, 2.29, 2.09, 1.86, 1.81, 1.76, 1.74], "Al108–H286": [2.02, 2.0, 1.93, 1.82, 1.77, 1.74, 1.73], "H286–H287": [0.83, 0.88, 1.16, 1.62, 1.84, 1.93, 1.9]}}, "r²SCAN": {"distance_along_it_angstrom": [0.0, 0.35, 0.7, 1.05, 1.36, 1.68, 2.02], "uncorrected_energy_eV": [0.0, -0.04, -0.39, -1.1, -1.54, -1.77, -1.84], "lengths_angstrom": {"Ga77–H287": [2.52, 2.35, 2.16, 2.01, 1.86, 1.77, 1.73], "Al106–H286": [1.85, 1.77, 1.71, 1.69, 1.68, 1.68, 1.7], "Ga107–H286": [3.16, 3.01, 3.04, 3.09, 3.09, 2.98, 2.84], "Ga107–H287": [2.44, 2.22, 2.02, 1.86, 1.8, 1.76, 1.73], "Al108–H286": [2.01, 1.97, 1.9, 1.82, 1.76, 1.73, 1.73], "H286–H287": [0.84, 0.95, 1.27, 1.62, 1.84, 1.93, 1.9]}}}, "hydrogen's_vibrations_in_r²SCAN": {"moving_atoms_with_all_others_held": ["H286", "H287"], "harmonic_modes_per_cm": {"start": [399, 639, 892, 1002, 1521, 2790], "top": [399, 639, 892, 1002, 1521, 2790], "end": [606, 780, 794, 1282, 1463, 1755]}, "zero_point_energy_to_add_eV": {"barrier": {"H": 0.0, "D": 0.0}, "reverse_barrier": {"H": 0.035, "D": 0.025}, "reaction_energy": {"H": -0.035, "D": -0.025}}}, "rates": {"about": "Estimates as (kT/h) exp(−barrier/kT), with any zero-point term above, and with no entropy or tunnelling. They are for atoms that already lie as at that end, so the supply of a reactant isn't in them. A barrier under 0.15 eV has none, nor has a path with no top between its ends, or an end that is held or that lies over a dip. The isotope ratio is from the harmonic partition functions of the modes above. An error of 0.1 eV is a factor of 18 at 125 °C, and of 6 at 400 °C.", "reverse at 125 °C": {"log10_per_second": {"HSE06": -10.6, "HISS": -13.3}, "spread_in_decades": 2.7}, "reverse at 400 °C": {"log10_per_second": {"HSE06": -0.7, "HISS": -2.4}, "spread_in_decades": 1.7}}, "electrons_in_HSE06": {"gap of Al₀.₂₅Ga₀.₇₅N, eV": 3.71, "start": {"iao_charges": {"H286": -0.04, "H287": 0.05, "Al108": 1.04, "Al106": 1.08, "Ga107": 0.55, "Ga77": 0.59}, "localised orbitals over the valence edge of Al₀.₂₅Ga₀.₇₅N": [{"eV": 0.43, "spin": "both", "filling": 1.0, "largest_shares": {"Ga107": 0.14, "Ga77": 0.13, "H287": 0.13, "H286": 0.09}}, {"eV": 3.81, "spin": "both", "filling": 0.0, "largest_shares": {"H287": 0.14, "Al108": 0.11, "Al106": 0.06, "Ga107": 0.06}}]}, "top": {"iao_charges": {"H286": -0.09, "H287": 0.05, "Al108": 1.05, "Al106": 1.08, "Ga107": 0.56, "Ga77": 0.6}, "localised orbitals over the valence edge of Al₀.₂₅Ga₀.₇₅N": [{"eV": 0.49, "spin": "both", "filling": 1.0, "largest_shares": {"H287": 0.14, "Ga107": 0.13, "Ga77": 0.12, "H286": 0.11}}, {"eV": 3.8, "spin": "both", "filling": 0.0, "largest_shares": {"H287": 0.15, "Al108": 0.11, "Al106": 0.06, "Ga107": 0.06}}]}, "end": {"iao_charges": {"H286": -0.27, "H287": -0.18, "Al108": 1.05, "Al106": 1.04, "Ga107": 0.79, "Ga77": 0.79}, "localised orbitals over the valence edge of Al₀.₂₅Ga₀.₇₅N": [{"eV": 3.95, "spin": "both", "filling": 0.0, "largest_shares": {"H287": 0.14, "Ga107": 0.14, "Ga77": 0.11, "H286": 0.07}}]}}, "ends_in_HSE06": {"start": [{"atom": "H286", "bonds_angstrom": {"H287": 0.833, "Al106": 1.839}, "bond_angles_degrees": [84.9]}, {"atom": "H287", "bonds_angstrom": {"H286": 0.833}}, {"atom": "Al108", "bonds_angstrom": {"N96": 1.823, "N93": 1.857, "N123": 1.868}, "bond_angles_degrees": [112.7, 115.1, 117.4]}, {"atom": "Al106", "bonds_angstrom": {"N91": 1.825, "H286": 1.839, "N103": 1.858, "N121": 1.876}, "bond_angles_degrees": [78.2, 79.4, 115.6, 117.6, 121.2, 137.6]}, {"atom": "Ga107", "bonds_angstrom": {"N95": 1.951, "N98": 1.958, "N122": 2.021}, "bond_angles_degrees": [105.1, 108.3, 109.1]}, {"atom": "Ga77", "bonds_angstrom": {"N62": 1.95, "N63": 1.958, "N61": 1.971}, "bond_angles_degrees": [105.7, 109.9, 111.0]}], "end": [{"atom": "H286", "bonds_angstrom": {"Al106": 1.704, "Al108": 1.735}, "bond_angles_degrees": [164.2]}, {"atom": "H287", "bonds_angstrom": {"Ga107": 1.737, "Ga77": 1.741}, "bond_angles_degrees": [145.1]}, {"atom": "Al108", "bonds_angstrom": {"H286": 1.735, "N93": 1.859, "N123": 1.869, "N96": 1.874}, "bond_angles_degrees": [90.5, 93.0, 110.3, 112.7, 116.3, 132.6]}, {"atom": "Al106", "bonds_angstrom": {"H286": 1.704, "N103": 1.872, "N91": 1.876, "N121": 1.897}, "bond_angles_degrees": [92.4, 93.7, 111.3, 112.3, 119.9, 125.9]}, {"atom": "Ga107", "bonds_angstrom": {"H287": 1.737, "N98": 1.905, "N95": 1.909, "N122": 1.953}, "bond_angles_degrees": [94.8, 99.1, 112.0, 113.6, 114.7, 121.2]}, {"atom": "Ga77", "bonds_angstrom": {"H287": 1.741, "N62": 1.915, "N63": 1.917, "N61": 1.921}, "bond_angles_degrees": [89.8, 109.4, 109.9, 112.4, 116.7, 117.1]}]}, "near_atoms_in_HSE06_angstrom": {"start": {"H287": [-0.1, 0.09, 0.1], "H286": [-0.6, 0.53, 0.6], "Al106": [-1.75, -0.9, 0.46], "Al108": [0.99, 1.73, 0.26], "Ga107": [1.7, -1.5, 0.1], "Ga77": [0.51, -0.34, -2.3], "N123": [0.97, 1.51, 2.12], "N103": [-2.73, 0.42, -0.41], "N93": [-0.43, 2.75, -0.35], "Ga137": [0.38, -0.25, 2.81], "N121": [-1.45, -0.83, 2.31], "N122": [1.63, -1.55, 2.12], "N91": [-1.76, -2.54, -0.33], "Ga118": [-2.27, 2.24, 0.25], "N61": [-1.31, -0.76, -2.91], "N96": [2.64, 2.06, -0.46], "N63": [0.88, 1.47, -2.95], "N98": [1.32, -3.34, -0.47], "N95": [3.51, -1.03, -0.45], "Ga138": [-0.47, 2.73, 2.64], "N133": [-2.29, 2.21, 2.22], "N62": [1.77, -1.62, -3.05], "Al148": [-2.75, 0.47, 2.84], "Al141": [2.72, 2.09, 2.74], "Ga136": [-1.78, -2.71, 2.97], "Ga80": [3.53, -1.06, -2.4], "Al115": [-4.49, -0.02, 0.19], "Ga109": [0.0, 4.61, 0.23], "Ga120": [-3.57, -3.11, 0.23], "Ga113": [3.11, 3.87, 0.14], "Ga46": [-1.29, -0.79, -4.9], "Al114": [2.62, -4.56, 0.19], "Al47": [1.78, -1.56, -4.96], "N32": [0.49, -0.32, -5.56]}, "top, those over 0.1 Å from the start": {"H287": [0.0, 0.0, 0.0], "H286": [-0.54, 0.46, 0.52]}, "end, those over 0.1 Å from the start": {"H287": [0.92, -0.68, -0.88], "H286": [-0.21, 0.29, 0.29], "Al106": [-1.56, -0.75, 0.42], "Al108": [0.84, 1.66, 0.32], "Ga107": [1.85, -1.68, 0.19], "Ga77": [0.51, -0.36, -2.55], "N96": [2.53, 1.98, -0.43]}}, "run_times": ["r²SCAN relaxation in our DFT code (285 atoms): 55 s on 16 vCPUs (AMD EPYC).", "r²SCAN single point with a search for lower states in our DFT code, 3 runs (285 to 286 atoms): 111 to 140 s each on 16 vCPUs (AMD EPYC).", "sketches of the reaction's routes from a model of springs: 4 s on 2 vCPUs (AMD EPYC).", "searches for saddles and their ends with a learned potential, and not DFT (286 atoms): 29 s on one shared H100.", "r²SCAN single point in our DFT code, 4 runs (286 atoms): 68 to 133 s each on 16 vCPUs (AMD EPYC, Intel Xeon).", "r²SCAN relaxation of a reaction's end in our DFT code, 9 runs (286 atoms): 68 to 685 s each on 16 vCPUs (AMD EPYC, AMD EPYC 9755, Intel Xeon).", "r²SCAN elastic band in our DFT code (286 atoms): 643 s on 16 vCPUs (AMD EPYC).", "HSE06 relaxation in our DFT code (285 atoms): 322 s on 16 vCPUs (AMD EPYC).", "HSE06 single point with a search for lower states in our DFT code (285 atoms): 36 s on one H200.", "HSE06 relaxation of a reaction's end in our DFT code, 2 runs (286 atoms): 277 to 381 s each on 16 vCPUs (AMD EPYC, Intel Xeon).", "HSE06 elastic band in our DFT code (286 atoms): 2,008 s on 32 vCPUs (Intel Xeon).", "HSE06 single point with a search for lower states in our DFT code, 3 runs (286 atoms): 703 to 1,247 s each on 32 vCPUs (AMD EPYC, Intel Xeon).", "HISS single point with a search for lower states in our DFT code, 3 runs (286 atoms): 648 to 1,287 s each on 32 vCPUs (AMD EPYC, AMD EPYC 9755, Intel Xeon).", "HISS single point with a search for lower states in our DFT code (285 atoms): 59 s on one H200.", "r²SCAN displacements of hydrogen in our DFT code, 2 runs (286 atoms): 575 to 1,082 s each on 16 vCPUs (Intel Xeon)."]}